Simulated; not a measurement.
{"formula": "Mg2NbNi3Sb3", "space_group": "Cc", "property": "quasiparticle band gap", "method": {"name": "G₀W₀ from r²SCAN with the DFT code's correction for the incomplete basis, without phonons or spin–orbit coupling, but for the values that name the coupling", "program": "The DFT code, with the basis correction from", "known_error": "In our tests on 9 compounds of Fe, Co or Ni, G₀W₀ from r²SCAN with the basis correction and the self-energy's diagonal alone missed 9 measured band gaps by 0.3 eV on average (by 35% in the median) and by 0.4 at worst, and was too wide in 8 and too narrow in 1. Spin–orbit coupling was included in 7 of those tests."}, "notes": ["If the gap lies between d levels of Ni, it is among the least sure in GW, and can change by over 0.5 eV with the functional that GW starts from.", "For the gap with spin–orbit coupling, each band edge is moved as the coupling moves it in r²SCAN.", "Coordinates of k are in the reciprocal axes of the conventional cell."], "caution": "Some of these results are doubtful; see the notes after them.", "structure": {"cell": {"a": 7.361, "b": 12.738, "c": 7.344, "beta": 109.42}, "sites": [["Mg", "4a", 0, 0.0835, 0], ["Mg", "4a", 0.0048, 0.2507, 0.5004], ["Nb", "4a", 0.0059, 0.4169, 0.004], ["Ni", "4a", 0.3628, 0.4162, 0.1212], ["Ni", "4a", 0.3844, 0.2416, 0.6216], ["Ni", "4a", 0.3881, 0.0762, 0.1369], ["Sb", "4a", 0.2465, 0.0839, 0.7541], ["Sb", "4a", 0.2548, 0.2477, 0.2506], ["Sb", "4a", 0.258, 0.4131, 0.7489]], "relaxed_in": "r²SCAN", "starting_structure": "a calculated one from the Open Quantum Materials Database"}, "values": {"band_gap_eV": 0.62, "gap_type": "indirect, but nearly direct", "valence_top_at": "Γ", "conduction_bottom_at": "zone-boundary point k = (0, 1, 0)", "least_direct_gap_eV": 0.64, "least_direct_gap_at": "zone-boundary point k = (0, 1, 0)", "numerical_error_eV": 0.25, "quasiparticle_weight_at_valence_top": 0.72, "quasiparticle_weight_at_conduction_bottom": 0.7, "gap_between_the_same_states_in_r²SCAN_eV": 0.53, "gap_between_the_same_states_with_bare_exchange_eV": 3.2, "band_gap_with_spin_orbit_eV": 0.62, "least_direct_gap_with_spin_orbit_eV": 0.64}, "ground_state": {"method": "r²SCAN", "program": "dft", "energy_above_hull_meV_per_atom": 0, "band_gap_eV": 0.52, "band_gap_with_spin_orbit_eV": 0.52, "magnetic_order": "none"}, "notes_on_the_results": {"notes": ["Other k-points, in another valley or along a flat band, lie so near an edge in energy that whether the gap is direct is too close to tell. Taken at face value, the valence band is 0.01 eV lower at the zone-boundary point k = (0, 1, 0) than at Γ, and the conduction band is 0.03 eV higher at a point near k = (0.7, 0, −0.3) than at the zone-boundary point k = (0, 1, 0).", "In r²SCAN the valence-band top is at the zone-boundary point k = (0, 1, 0), where G₀W₀'s band is too near its own top to tell which is higher.", "On 24 k-points, with the screening and the empty bands cut off at 100 eV, G₀W₀'s gap is an unconverged 0.77 eV between the final edge states. Extrapolating the mesh, from 8 and 24 points, changes that by 0.00 eV. The DFT code's own correction for the incomplete basis, taken from two further runs on that finer mesh, one without it and one with it and with the program's own choice of bands and screening cutoff, changes it by −0.14 eV. The numerical error is about ±0.25 eV, mostly from the basis. The basis's share of that error isn't measured for this crystal, but is taken as 40% of the correction, and at least 0.25 eV.", "The compact d levels of Ni converge very slowly with the basis in GW, so where they form a band edge, the gap rests on the DFT code's correction for that basis, and may be off by a few tenths of an eV.", "Spin–orbit coupling changes r²SCAN's gap by under 0.02 eV.", "As is usual, this G₀W₀ takes only the self-energy's diagonal, and linearises the quasiparticle equation. The weights Z are from the runs without the basis correction.", "The DFT code gives the quasiparticle levels and their correction for the basis, and our own scripts extrapolate them in k-points and interpolate them onto a denser mesh of k-points."]}, "run_times": {"this_property": ["G₀W₀@r²SCAN quasiparticle energies with their ground state (18 atoms, 2×2×2 k-mesh, 869 bands, 100 eV screening cutoff): 77 s on 4 vCPUs (Intel Xeon).", "G₀W₀@r²SCAN quasiparticle energies with their ground state (18 atoms, 24 k-points, 869 bands, 100 eV screening cutoff): 2.1 min on 16 vCPUs (Intel Xeon).", "r²SCAN single point with band energies (18 atoms, 80 k-points, bands at 6 k-points): 38 s on 4 vCPUs (Intel Xeon).", "G₀W₀@r²SCAN quasiparticle energies without the basis correction, with their ground state (18 atoms, 24 k-points, 869 bands, 100 eV screening cutoff): 50 s on 16 vCPUs (Intel Xeon).", "G₀W₀@r²SCAN quasiparticle energies with the basis correction, with their ground state (18 atoms, 24 k-points, 589 bands, 100 eV screening cutoff): 60 s on 16 vCPUs (Intel Xeon).", "r²SCAN+SOC single point with band energies (18 atoms, 60 k-points, with a search for the band edges over many further k-points): 79 s on 16 vCPUs (Intel Xeon).", "Together these used 92 vCPU-minutes."]}}